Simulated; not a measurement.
{"formula": "C13H21NO2S2", "space_group": "P2_1", "property": "effective masses", "method": {"name": "r²SCAN+rVV10 without spin–orbit coupling or phonons, as the bare bands' conductivity masses, averaged over each edge's carriers at 300 K", "program": "The DFT code and BoltzTraP2 26.3.1"}, "notes": ["A carrier's mass is the harmonic mean over directions.", "The distance to the next band is the least at one k-point, among the states within 0.1 eV of the edge.", "A density-of-states mass gives the effective density of states at 300 K, and can lie under the conductivity mass where a band isn't parabolic.", "Values are capped at 50 mₑ. A heavier mass is only rough, and the interpolation's noise can make it far too light.", "Coordinates of k are in the reciprocal axes of the conventional cell.", "The remaining notes are on the crystal's structure and ground state.", "In a crystal of molecules, the gap in r²SCAN+rVV10 was typically 35 to 45% narrower than by G₀W₀ in our tests."], "values": {"electron_mass_mₑ": 8.3, "electron_masses_by_direction_mₑ": {"along a": 3.6, "along b": 14, "normal to the ab plane": "over 50"}, "electron_density_of_states_mass_mₑ": 7.5, "effective_density_of_conduction_states_at_300_K_per_cm3": 5.1e+20, "conduction_bottom_at": "zone-boundary point k = (0, 0, 0.5)", "distance_to_the_next_conduction_band_eV": 0.0, "hole_mass_mₑ": 16, "hole_masses_by_direction_mₑ": {"at 4° from a": 9.1, "along b": 20, "at 4° from the normal to the ab plane": 38}, "hole_density_of_states_mass_mₑ": 14, "effective_density_of_valence_states_at_300_K_per_cm3": 1.4e+21, "valence_top_at": "zone-boundary point k = (0.5, 0, −0.5)", "distance_to_the_next_valence_band_eV": 0.0}, "structure": {"cell": {"a": 7.529, "b": 9.038, "c": 10.824, "beta": 109.84}, "sites": [["C", "2a", 0.0313, -0.0046, 0.1356], ["C", "2a", 0.0548, 0.4906, 0.6291], ["C", "2a", 0.1037, 0.9464, 0.0274], ["C", "2a", 0.1263, 0.0611, 0.3748], ["C", "2a", 0.139, 0.4024, 0.8633], ["C", "2a", 0.1889, 0.9898, 0.2688], ["C", "2a", 0.1808, 0.4233, 0.7375], ["C", "2a", 0.3182, 0, 0.7876], ["C", "2a", 0.3407, 0.3996, 0.589], ["C", "2a", 0.3458, 0.3728, 0.7144], ["C", "2a", 0.3955, 0.7923, 0.662], ["C", "2a", 0.3797, 0.5068, 0.2662], ["C", "2a", 0.4765, 0.9106, 0.7666], ["H", "2a", 0.0087, 0.4572, 0.0685], ["H", "2a", 0.0164, 0.6103, 0.886], ["H", "2a", 0.105, 0.1805, 0.3564], ["H", "2a", 0.1036, 0.2855, 0.8708], ["H", "2a", 0.2192, 0.0203, 0.0275], ["H", "2a", 0.2346, 0.0512, 0.472], ["H", "2a", 0.2287, 0.8743, 0.2945], ["H", "2a", 0.2609, 0.7811, 0.0065], ["H", "2a", 0.2148, 0.9275, 0.8069], ["H", "2a", 0.2462, 0.0624, 0.698], ["H", "2a", 0.3137, 0.0454, 0.2613], ["H", "2a", 0.2622, 0.44, 0.2731], ["H", "2a", 0.3083, 0.7138, 0.6924], ["H", "2a", 0.306, 0.8444, 0.5711], ["H", "2a", 0.3221, 0.5941, 0.1941], ["H", "2a", 0.3705, 0.08, 0.8672], ["H", "2a", 0.3828, 0.5252, 0.9732], ["H", "2a", 0.4457, 0.3732, 0.545], ["H", "2a", 0.4482, 0.5588, 0.362], ["H", "2a", 0.4644, 0.3203, 0.7881], ["H", "2a", 0.5069, 0.7309, 0.6408], ["O", "2a", 0.1683, 0.7977, 0.0502], ["O", "2a", 0.4432, 0.7243, 0.9478], ["N", "2a", 0.3046, 0.4347, 0.98], ["S", "2a", 0.136, 0.4877, 0.4986], ["S", "2a", 0.3985, 0.3018, 0.0833]], "relaxed_in": "r²SCAN+rVV10", "starting_structure": "a measured one from the Crystallography Open Database"}, "ground_state": {"method": "r²SCAN+rVV10", "program": "dft", "energy_above_hull_meV_per_atom": 146, "magnetic_order": "none"}, "notes_on_the_results": {"notes": ["Electrons, whose edge lies at the zone-boundary point k = (0, 0, 0.5): 3.56 mₑ along a, 13.9 along b and 93 normal to the ab plane, with a harmonic mean of 8.25. Their density-of-states mass, with all bands and valleys, is 7.49 mₑ. At the edge's own wavevector, the next band lies 0.09 eV higher. Among the states within 0.1 eV of the edge, that vertical distance falls to zero.", "The remaining notes are on the crystal's structure and ground state.", "Its volume ends 6% smaller than in the measured structure from which it began. The calculation leaves out thermal and zero-point expansion."], "on_the_method": {"known_error": "We have no test on crystals of molecules or on bands as narrow as its electrons' and holes', whose masses depend strongly on the functional, and whose real carriers often hop as small polarons."}}, "run_times": {"this_property": ["r²SCAN+rVV10 single point with band energies, 6 runs (78 atoms, 20 k-points): from 23 s (bands at 1 k-point) to 5.5 min (bands at 320 k-points) on 16 vCPUs (Intel Xeon), summing to 14 min.", "BoltzTraP2, band interpolation and Boltzmann transport (78 atoms, 8 bands, 188 irreducible k-points): 2 s on 4 vCPUs (AMD EPYC).", "Together these used 3.6 vCPU-hours."]}}